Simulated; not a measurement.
{"formula": "Sr3Ga3Ge2SbO14", "space_group": "P321", "property": "piezoelectric response", "method": {"name": "r²SCAN, from the Berry phases and stresses of strained cells, the Born charges and the vibrations at Γ, at 0 K", "program": "dft", "known_error": "In our tests of r²SCAN on three crystals like wurtzite, d₃₃ was 2 to 20% from the measured one, and a soft crystal's coefficients, or those whose electrons' and atoms' parts largely cancel, can be much further off."}, "notes": ["The coefficients are the independent ones of one domain, in Voigt's notation, with x along a and y in the plane of a and b. e is for a held strain, and d for a free crystal.", "The values leave out spin–orbit coupling.", "The remaining notes are on the crystal's structure and ground state.", "The gap in r²SCAN is typically 20 to 30% too narrow, by our tests."], "structure": {"cell": {"a": 8.38, "c": 5.13}, "sites": [["Sr", "3e", 0.4284, 0, 0], ["Ga", "3f", 0.7548, 0, 0.5], ["Ge", "2d", "1/3", "2/3", 0.4715], ["Sb", "1a", 0, 0, 0], ["O", "2d", "1/3", "2/3", 0.8059], ["O", "6g", 0.0897, 0.2187, 0.769], ["O", "6g", 0.16, 0.6974, 0.3239]], "relaxed_in": "r²SCAN", "starting_structure": "a calculated one from the Materials Cloud three-dimensional crystals database, as copied in the data set Massive Atomic Diversity"}, "values": {"largest_longitudinal_e_C_per_m2": 0.38, "largest_longitudinal_d_pC_per_N": 4.9, "largest_shear_d_pC_per_N": 9.7, "size_of_hydrostatic_d_pC_per_N": 0.0, "largest_longitudinal_g_mV_m_per_N": 48.8, "largest_thickness_coupling_k2_percent": 1.0, "largest_shear_thickness_coupling_k2_percent": 3.7, "largest_clamped_film_e31f_C_per_m2": 0.57, "largest_harvesting_figure_GPa": 3.3, "e_C_per_m2": {"e11": -0.38, "e14": 0.03}, "d_pC_per_N": {"d11": -4.9, "d14": -0.7}, "elastic_constants_GPa": {"C11": 154, "C12": 74.8, "C13": 77.2, "C33": 205, "C44": 52.0, "C14": -6.7}}, "ground_state": {"method": "r²SCAN", "program": "dft", "energy_above_hull_meV_per_atom": 0, "magnetic_order": "none"}, "notes_on_the_results": {"notes": ["The longitudinal e is largest in size along a, at −0.38 C/m². Of that, +0.11 comes from the electrons with the atoms held, and −0.49 from the atoms' shifts.", "A plate's most nearly longitudinal thickness vibration has a coupling k² of up to 1.0%, with the plate's normal along a. Along it, the static permittivity with the cell held is 10.8, and the stiffness against stretching is 154 GPa. A shear thickness vibration's k² is up to 3.7%, with the normal along (x, y, z) = (0.00, 1.00, 0.03). Its motion is along (x, y, z) = (1.00, 0.00, 0.00), with an e of 0.38 C/m² in size and a stiffness at zero field of 39.2 GPa. The static permittivity along that normal is 10.8.", "In a film that its substrate holds in the plane, the transverse coefficient e₃₁,f, which is the charge on its faces for a stretch in the plane, is up to 0.57 C/m² in size, with the film's normal along a. With that normal, e₃₁,f is +0.57 C/m² for a stretch along (x, y, z) = (0.00, 1.00, 0.04), against +0.19 for one across that. Of the +0.57, −0.16 comes from the electrons with the atoms held, and +0.73 from the atoms' shifts. The harvesting figure e₃₁,f²/ε is up to 3.3 GPa, with the normal along a, where the film's relative permittivity is 10.9.", "In size, the largest longitudinal d is 4.9 pC/N, along a. The largest voltage coefficient g of a plate with electrodes on its faces, which is d over the free crystal's permittivity, both along its normal, is 48.8 mV m/N, along a. The largest shear coefficient of any cut is 9.7 pC/N in size, with the field along (x, y, z) = (0.00, 1.00, 0.03), and the shear in a plane that contains the field. The crystal isn't polar, so an equal pressure on all sides gives no polarisation."]}, "run_times": {"this_property": ["r²SCAN DFPT Γ-point phonons, permittivity and Born charges with their ground state (23 atoms, 36 k-points, 36-point k-mesh for the density and further k-points of its own for the field's response): 70 s on 16 vCPUs (AMD EPYC).", "r²SCAN single point with Berry-phase polarisation, 5 runs (23 atoms, 45 k-points): 64 to 94 s each on 4 vCPUs (AMD EPYC), summing to 7.2 min.", "Together these used 47 vCPU-minutes."]}}